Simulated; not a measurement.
{"formula": "LaScAl6", "space_group": "P-6m2", "property": "optical response and colour of a metal", "method": {"name": "r²SCAN", "program": "dft", "known_error": "In our tests on 21 metals, its reflectance near 633 nm missed the measured one by 4 percentage points in the median, but by 19 to 28 in copper, TiN and AuAl₂, and in an earlier test by 38 in VN."}, "notes": ["The spectrum is that of independent particles, without local fields or spin–orbit coupling. The free electrons' damping isn't calculated, but taken as 0.1 eV. The transitions between bands are smeared by 0.1 eV, and their lifetimes, which would smooth peaks and dips, are left out.", "A reflectance is a flat surface's at normal incidence, and the colour is that of its mirror reflection in daylight. They and ε are means over polarisations. The film is free-standing and has that mean ε, and the sunlight is AM1.5G. The sphere is far smaller than the wavelength, and a value for a range is a mean over photon energy. The dip is the lowest clear local minimum from 390 to 750 nm, and its place is only rough.", "r²SCAN misplaces the f levels of La, so the transitions from or to them are unreliable.", "The lowest plasmon is taken as the first energy at which ε₁ rises through zero with an ε₂ under 2, or under 5 if that zero is sharp. The strongest peak of energy loss can lie far higher. Over 8 eV ε₁ often grazes zero, so the plasmon can be many eV wide, and another zero could have counted. Its energy hasn't been tested against measurement."], "structure": {"cell": {"a": 6.34, "c": 4.574}, "sites": [["La", "1a", 0, 0, 0], ["Sc", "1d", "1/3", "2/3", 0.5], ["Al", "3j", 0.5167, 0.4833, 0], ["Al", "3k", 0.8075, 0.1925, 0.5]], "relaxed_in": "r²SCAN", "starting_structure": "a calculated one from the Open Quantum Materials Database"}, "values": {"unscreened_plasma_energy_of_free_electrons_eV": 3.83, "least_unscreened_plasma_energy_over_polarisations_eV": 3.15, "polarisation_of_plasmon_and_onset": "along c", "lowest_plasmon_eV": 14.04, "interband_onset_eV": null, "reflectance_percent": {"450 nm": 61, "550 nm": 64, "633 nm": 62, "650 nm": 61}, "permittivity_at_633_nm": {"ε1": 1.1, "ε2": 35}, "dip_in_reflectance": {"wavelength_nm": 720, "reflectance_percent": 60}, "interband_ε2": {"0.5 eV": 62, "0.75 eV": 32, "1 eV": 40, "1.25 eV": 44, "1.5 eV": 35, "2 eV": 35, "3 eV": 18, "5 eV": 9.2}, "colour_CIELAB": {"L*": 84, "a*": -2, "b*": 1, "C*": 2}, "sunlight_absorbed_by_an_opaque_piece_percent": 37, "daylight_through_a_10_nm_film_percent": 13, "width_of_hyperbolic_range_eV": 0.0, "absorption_of_a_small_sphere_in_water_um2_per_um3": {"400 to 700 nm": 10, "700 to 1350 nm": 3.6}, "mean_interband_ε2_from_800_to_2500_nm": 39}, "ground_state": {"method": "r²SCAN", "program": "dft", "energy_above_hull_meV_per_atom": 99, "magnetic_order": "none"}, "notes_on_the_results": {"notes": ["The free electrons' plasma energy is 3.83 eV (3.1 across c and 4.9 along c). The plasmon is given for light polarised along c, where the crystal conducts best. That polarisation's ε₁ first rises through zero at 0.97 eV, but with an ε₂ of 27 that is too damped to count as a plasmon. The lowest zero that is sharp, or has little loss, is the plasmon at 14.04 eV.", "Up to 8 eV, the mean ε₂ of the transitions between bands has a local peak of 46 at 1.2 eV. For light polarised along c, the ε₂ of the transitions between bands is already over 1 at 0.3 eV, the lowest energy that is looked at, so no onset is given. A clear window, in which it stays under 1 just above the plasmon, is looked for only where the plasmon lies under 5 eV.", "At 633 nm, by axis, ε is 2.4 + 37i across c and −1.7 + 31i along c.", "The absorption of a small sphere of it in water has no strong, clear peak between 0.5 and 5 eV, but rises to 57 μm² per μm³ by 5 eV. The sphere's plasmon needs ε₁ near −3.5 and a small ε₂.", "From 1.57 eV to 2.02 eV, ε₁ is negative for one polarisation and positive for another, and that is the widest of several such stretches. But to count as hyperbolic it has to be larger in size than ε₂ in both, and no such range is 0.05 eV wide. Within that stretch it comes nearest at 1.96 eV, where ε is 2.4 + 37i across c and −1.7 + 31i along c."]}, "run_times": {"this_property": ["r²SCAN single point with independent-particle optics (8 atoms, 490 k-points, 85 bands, k·p interpolation between the k-points): 44 s on 4 vCPUs (AMD EPYC)."]}}